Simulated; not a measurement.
{"property": "binding of a point defect to a dislocation", "host": "Si", "host_structure": "diamond-cubic", "dislocation": "perfect 60° dislocation", "burgers_vector": "1/2⟨110⟩, 3.85 Å long", "line": "⟨110⟩", "glide_plane": "{111}", "form": "glide set, with a 5/7 ring and its core atoms paired along the line (rings as seen along the line)", "defect": "Tl in place of Si", "series": ["Substitutes for Si, and its vacancy, at the perfect 60° dislocation (glide set) in Si, by defect", "Tl in place of Si at the dislocations of Si, by dislocation", "Substitutional Tl at the perfect 60° dislocation (glide set) in diamond-cubic elements, by host"], "definition": "The defect's energy in the perfect crystal less that at its best place found at the core, each over the same cell without it, so that a positive value means attraction. The defect is defined by the atoms added and removed, and may take any shape. The main value has the Fermi level at the middle of each method's own gap, and on each side the charge that HSE06 makes stable there, among those found. The cores' own bands keep their filling.", "cell": "A periodic cell of 576 atoms, 15.4 Å long along the line, has two straight dislocations of opposite sign. Each lies 18 Å from the nearest other, and the cell was strained to cancel its mean stress, except along the line. They were begun undissociated, and the cell is too small for widely split partials. One dislocation takes the defect.", "method": "Plane-wave PAW DFT in our DFT code, at 0 K, with no vibrations or spin–orbit coupling. Every run has a cutoff of 330 eV (the middle of its fade, and below the program's default for many elements) and Gaussian smearing of 0.01 eV. r²SCAN relaxed the structures, at its own lattice. The values in HSE06 and a dielectric-dependent r²SCAN hybrid (8.5% exact exchange, which is 1/ε∞ in r²SCAN) are single points on those. Each supercell's energy follows our DFT code's search for lower electronic states, magnetic ones included. The reference is a perfect supercell of 576 atoms with the same length along the line. Forces are under 0.02 eV/Å, at the k-point (¼, ¼, ¼). Charged cells have Kumagai and Oba's correction, with r²SCAN's static permittivity (a mean of 11.7), and the two cells are aligned by the potential at the atoms farthest from the cores. A charge counts only where our own test finds its carriers bound to the defect, and not spread through the cell or along a core. A carrier that only a hybrid's own relaxation would trap is missed.", "search": "At the core the learned potential PET-MAD made 79 relaxations, from unlike sites and from random leaps. At each charge of the main search another learned potential relaxed 59 starts. DFT relaxed 16 structures: the lowest of those and some sites picked for their strain or bonding, and at other charges its own lowest and some with a bond opened. The perfect crystal was searched likewise, with 5 in DFT.", "known_errors": "This kind of calculation missed its small check against measurements. In Si, r²SCAN binds neutral O 44% and neutral B 90% more strongly than measured, and neutral Au 53% more weakly, though measurements average over sites. A weaker check of sites, mostly against images of nitride alloys, passed with 9 of 10: in eight cases in GaN, AlN and diamond (four from one experiment) r²SCAN puts the solute on the observed side of the core, as its size alone would, and in GaN it picks the dislocation that gathers more Al, but not the one that gathers more Mg. Binding energies in other hosts, and the charge levels, are unchecked. In 15 repeats, a cell with 1.8 times the atoms changed r²SCAN's binding by 0.025 eV (3%) on average, and by up to 0.08 eV (20%) for a charged dopant in GaAs. In 5, a longer line changed it by 0.016 eV (1%) on average. In 29 random cases, two searches from different seeds, one twice as wide and neither with exchanges of atoms, gave main values within 0.05 eV in 25. For a vacancy and an interstitial in SiC they differed by 0.6 and 0.7 eV (19 and 66%). In 6 cases the energy at some charge differed by over 0.1 eV, so the other charges and the levels are less sure. On 67 bindings in 14 semiconductors, r²SCAN in VASP differed by 0.024 eV (2%) on average, and at most by 0.18 eV (43%), for Cu in InP. That leaves out five in which VASP ended in another spin state, and those in which it gave no value. In 58 tests of r²SCAN, PBEsol and RPBE on small cells, these settings gave forces within 0.5% of those at 600 eV with the default cores.", "doubts": ["Some of these results are doubtful; see the notes after them."], "charge": {"at_the_core": -1, "in_the_perfect_crystal": -1}, "binding_energy_eV": {"r²SCAN": 1.26, "HSE06": 1.28, "dielectric-dependent r²SCAN hybrid": 1.28}, "agreement": "All find attraction. They span 0.02 eV, or 2% of their mean size.", "by_charge": {"+3": {"r²SCAN at the core": "leaves holes in a band", "r²SCAN in the perfect crystal": "leaves holes in a band"}, "+1": {"r²SCAN at the core": "4 Si at 2.51–2.74 Å, 0.0 μB, but not stable while the clean core is neutral, so the core itself may hold these carriers", "r²SCAN in the perfect crystal": "4 Si at 2.52–2.60 Å, 0.0 μB"}, "0": {"r²SCAN at the core": "4 Si at 2.49–2.75 Å, 1.0 μB, but not stable while the clean core is neutral, so the core itself may hold these carriers", "r²SCAN in the perfect crystal": "4 Si at 2.53–2.59 Å, 1.0 μB"}, "−1": {"r²SCAN at the core": "4 Si at 2.58–2.66 Å, 0.0 μB", "r²SCAN in the perfect crystal": "4 Si at 2.53 Å, 0.0 μB", "binding_eV": {"r²SCAN": 1.26, "HSE06": 1.28}}}, "charge_levels": {"about": "Transitions between the charges that count, in eV above the perfect crystal's valence edge, so with no shallow, hydrogen-like ones. HSE06 has only the charges that r²SCAN makes stable in or near its gap, at the core or in the crystal. The core's are given only within the window in which the clean core stays neutral, as judged by the clean array's bands and by opening a bond to trap two carriers.", "r²SCAN": {"crystal's_gap": 0.77, "in_the_perfect_crystal": {"0/−1": 0.11}, "window": [0.21, 0.34], "at_the_core": "none found", "binding_eV_with_the_Fermi_level_at_the_window's_ends": [1.26, 1.26]}, "HSE06": {"crystal's_gap": 1.15, "in_the_perfect_crystal": {"0/−1": 0.2}, "window": [0.23, 0.73], "at_the_core": "none found", "binding_eV_with_the_Fermi_level_at_the_window's_ends": [1.28, 1.28]}}, "by_place": {"about": "r²SCAN's binding at each unlike place that it relaxed, with the charge −1 there and in the perfect crystal. It leaves out 1 where the defect didn't hold that charge or the other dislocation changed, which may be lower.", "columns": ["x from the core's middle (Å)", "y", "the clean site's volume (% over the crystal's)", "nearest atoms", "binding (eV)"], "rows": [[-0.5, -3.6, 13.2, "4 Si at 2.58–2.66 Å", 1.26], [-0.5, -3.6, 15.1, "4 Si at 2.58–2.66 Å", 1.23], [1.8, -3.0, 10.2, "4 Si at 2.58–2.63 Å", 0.88], [-0.4, 0.2, 2.6, "4 Si at 2.47–2.76 Å", 0.28], [-9.8, 8.7, 0.2, "4 Si at 2.53–2.54 Å", 0.03, "between the dislocations"]]}, "structures_in_r²SCAN": {"about": "Of the main states. Atoms are given in Å from the guest, with z along the line, and at the core y normal to {111}. The crystal's nearest neighbours are 2.36 Å apart. A Löwdin charge depends on its basis, and suits only a comparison of the two places.", "clean_core": {"period_ang": 7.7, "in_7.70_ang_of_line": {"rings_of_3_4_5_or_7_atoms": {"5": 5, "7": 6}, "atoms_without_their_four_usual_neighbours": {}}, "shortest_and_longest_bonds_ang": {"Si–Si": [2.28, 2.54]}, "least_and_greatest_bond_angle_deg": [91, 138]}, "at_the_core": {"ang_from_the_core's_middle": 3.6, "side": "away from the extra half-plane (stretched)", "clean_site's_Voronoi_volume_percent_over_the_crystal's": 13.2, "clean_site's_neighbours": {"Si": 4}, "electron's_potential_energy_at_the_clean_site_over_the_far_atoms'_eV": -0.55, "nearest_atoms": "4 Si at 2.58–2.66 Å", "ang_off_its_site": 0.11, "host_atoms_that_moved_over_0.3_bonds": 0, "Lowdin_charge_e": -0.19, "moment_added_to_the_cell_muB": 0.0, "charge_correction_eV": 0.06, "atoms": ["Tl 0.00 0.00 0.00", "Si -1.48 0.68 2.00", "Si -1.48 0.65 -2.08", "Si 2.56 0.66 0.26", "Si -0.06 -2.66 0.07", "Si -0.12 -0.07 -3.86", "Si -0.12 -0.07 3.88", "Si 3.53 -0.24 -1.69", "Si -2.01 2.96 1.68", "Si 1.07 -3.43 -1.83", "Si -3.65 -0.26 1.85", "Si 1.07 -3.43 2.03", "Si -1.96 2.95 -2.18", "Si -2.32 -3.46 0.01", "Si 3.54 -0.26 2.19", "Si -3.67 -0.27 -2.05"]}, "in_the_perfect_crystal": {"nearest_atoms": "4 Si at 2.53 Å", "ang_off_its_site": 0.0, "host_atoms_that_moved_over_0.3_bonds": 0, "Lowdin_charge_e": -0.22, "moment_added_to_the_cell_muB": 0.0, "charge_correction_eV": 0.06, "atoms": ["Tl 0.00 0.00 0.00", "Si 1.20 -0.85 2.06", "Si 1.20 -0.85 -2.06", "Si -2.39 -0.84 0.00", "Si 0.00 2.53 0.00", "Si 0.02 -0.01 3.88", "Si 0.02 -0.01 -3.88", "Si -2.26 -3.17 0.00", "Si -3.38 -0.01 1.93", "Si -3.38 -0.01 -1.94", "Si -1.11 3.19 1.93", "Si 2.24 3.19 0.00", "Si -1.11 3.19 -1.93", "Si 1.14 -3.17 1.96", "Si 1.14 -3.17 -1.96", "Si 3.37 -0.01 1.96", "Si 3.37 -0.01 -1.96"]}}, "notes_on_the_results": {"doubts": ["In r²SCAN the clean cell would itself take up charge at that Fermi level, so the neutral line isn't the true reference there."]}, "run_times": ["r²SCAN relaxation of the host alone in the dipole's cell, with a search for lower electronic states, in our DFT code (576 atoms): 521 s on 32 vCPUs (Intel Xeon).", "a search of a defect's sites and shapes, with the learned potential PET-MAD, 2 runs (576 atoms): 241 to 245 s each on 16 vCPUs (AMD EPYC).", "r²SCAN relaxation of the defect in the dipole's cell, with a search for lower electronic states, in our DFT code, 16 runs (576 atoms): 27 to 76 s each on one H100.", "relaxations with a learned potential, and not DFT, 8 runs (576 atoms): 3 to 15 s each on one shared H100.", "HSE06 single point of the defect in the dipole's cell, with a search for lower electronic states, in our DFT code, 2 runs (576 atoms): 46 to 51 s each on one H100.", "HSE06 single point of the host alone in the dipole's cell, with a search for lower electronic states, in our DFT code (576 atoms): 46 s on one H200.", "r²SCAN relaxation of carriers that the clean core traps, in the dipole's cell, with a search for lower electronic states, in our DFT code, 2 runs (576 atoms): 480 to 506 s each on 32 vCPUs (AMD EPYC).", "dielectric-dependent r²SCAN hybrid single point of the defect in the dipole's cell, with a search for lower electronic states, in our DFT code (576 atoms): 61 s on one H100.", "dielectric-dependent r²SCAN hybrid single point of the host alone in the dipole's cell, with a search for lower electronic states, in our DFT code (576 atoms): 60 s on one H200.", "r²SCAN relaxation of the host alone in the perfect supercell, with a search for lower electronic states, in our DFT code (576 atoms): 321 s on 32 vCPUs (AMD EPYC).", "r²SCAN relaxation of the defect in the perfect supercell, with a search for lower electronic states, in our DFT code, 5 runs (576 atoms): 27 to 58 s each on one H100.", "HSE06 single point of the defect in the perfect supercell, with a search for lower electronic states, in our DFT code, 3 runs (576 atoms): 47 to 176 s each on one H100.", "HSE06 single point of the host alone in the perfect supercell, with a search for lower electronic states, in our DFT code (576 atoms): 47 s on one H100.", "dielectric-dependent r²SCAN hybrid single point of the defect in the perfect supercell, with a search for lower electronic states, in our DFT code (576 atoms): 61 s on one H100.", "dielectric-dependent r²SCAN hybrid single point of the host alone in the perfect supercell, with a search for lower electronic states, in our DFT code (576 atoms): 56 s on one H200."]}